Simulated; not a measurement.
{"series": "Ions by the loss of Cl from MCl4(SMe2), in the gas", "what_changes": "the central atom, M", "about": "These values are gathered from the members' own records, and the series may have further members that aren't given here. A pair of members is compared in the methods that have both. The methods disagree on it if two put it in opposite orders, each by more than any stated margin, and it's otherwise too close to tell if one is within that margin. Signs are counted likewise. A percentage is null where the mean size is within the margin. Agreement between methods doesn't show that they're right.", "quantities": [{"quantity": "the threshold at 0 K of dissociative attachment, with the electron on what is lost, in eV", "methods_and_checks": ["A threshold is the least energy that an electron has to bring for the parts at rest, with no barrier or resonance calculated, and a negative one means that the step gives out energy. Single points in PySCF, in a triple-zeta basis with diffuse functions (quadruple zeta for CCSD(T)), on ωB97X-D3(BJ) structures, with a shared spin–orbit shift and, unless the value is vertical, zero-point energy. A member may never have been made. Each ion has the lowest form that any start reached. Other isomers weren't searched for, and may lie lower. Thresholds of attachment aren't checked against measurements."], "members": [{"member": "e⁻ + TiCl4(SMe2) → TiCl3(SMe2) + Cl⁻", "ωB97M-V": -0.58, "PBE0-D3(BJ)": -0.31, "r²SCAN-D4": 0.03, "B2GP-PLYP-D3(BJ)": -0.07}, {"member": "e⁻ + ZrCl4(SMe2) → ZrCl3(SMe2) + Cl⁻", "ωB97M-V": 1.11, "PBE0-D3(BJ)": 1.14, "r²SCAN-D4": 1.18, "B2GP-PLYP-D3(BJ)": 1.3}, {"member": "e⁻ + HfCl4(SMe2) → HfCl3(SMe2) + Cl⁻", "ωB97M-V": 1.55, "PBE0-D3(BJ)": 1.54, "r²SCAN-D4": 1.53, "B2GP-PLYP-D3(BJ)": 1.69}, {"member": "e⁻ + SnCl4(SMe2) → SnCl3(SMe2) + Cl⁻", "ωB97M-V": -0.16, "PBE0-D3(BJ)": -0.2, "r²SCAN-D4": -0.25, "B2GP-PLYP-D3(BJ)": -0.17}], "agreement": {"margin": 0.05, "all methods": {"on_each_member's_sign": {"agree": 3, "disagree": 0, "too_close_to_tell": 1}, "on_each_pair's_order": {"agree": 5, "disagree": 1}}, "PBE0-D3(BJ) against ωB97M-V": {"on_each_member's_sign": {"agree": 4, "disagree": 0}, "on_each_pair's_order": {"agree": 6, "disagree": 0}, "mean_difference": 0.0625, "mean_absolute_difference_as_percent_of_the_mean_size": 10.3, "mean_absolute_difference_in_changes_between_members_as_percent_of_their_mean_size": 12.7}, "r²SCAN-D4 against ωB97M-V": {"on_each_member's_sign": {"agree": 3, "disagree": 0, "too_close_to_tell": 1}, "on_each_pair's_order": {"agree": 5, "disagree": 1}, "mean_difference": 0.142, "mean_absolute_difference_as_percent_of_the_mean_size": 23.2, "mean_absolute_difference_in_changes_between_members_as_percent_of_their_mean_size": 28.6}, "B2GP-PLYP-D3(BJ) against ωB97M-V": {"on_each_member's_sign": {"agree": 4, "disagree": 0}, "on_each_pair's_order": {"agree": 5, "disagree": 1}, "mean_difference": 0.207, "mean_absolute_difference_as_percent_of_the_mean_size": 25.0, "mean_absolute_difference_in_changes_between_members_as_percent_of_their_mean_size": 21.0}}}, {"quantity": "the threshold at 0 K of dissociative ionisation, in eV", "methods_and_checks": ["A threshold is the least energy that an electron has to bring for the parts at rest, with no barrier or resonance calculated, and a negative one means that the step gives out energy. Single points in PySCF, in a triple-zeta basis with diffuse functions (quadruple zeta for CCSD(T)), on ωB97X-D3(BJ) structures, with a shared spin–orbit shift and, unless the value is vertical, zero-point energy. A member may never have been made. Each ion has the lowest form that any start reached. Other isomers weren't searched for, and may lie lower. The check that follows covers only the members that are marked as within it. On 16 measured thresholds of dissociative ionisation (of halomethanes, three hydrides and three carbonyls), ωB97M-V is off by a mean of 0.25 eV (2.1%), which passes the limit of 3% that was set beforehand, as do its trends."], "members": [{"member": "e⁻ + TiCl4(SMe2) → TiCl3(SMe2)⁺ + Cl + 2 e⁻", "ωB97M-V": 10.45, "PBE0-D3(BJ)": 10.41, "r²SCAN-D4": 10.45, "B2GP-PLYP-D3(BJ)": 10.39}, {"member": "e⁻ + ZrCl4(SMe2) → ZrCl3(SMe2)⁺ + Cl + 2 e⁻", "ωB97M-V": 10.87, "PBE0-D3(BJ)": 10.76, "r²SCAN-D4": 10.81, "B2GP-PLYP-D3(BJ)": 10.83}, {"member": "e⁻ + HfCl4(SMe2) → HfCl3(SMe2)⁺ + Cl + 2 e⁻", "ωB97M-V": 10.9, "PBE0-D3(BJ)": 10.8, "r²SCAN-D4": 10.84, "B2GP-PLYP-D3(BJ)": 10.87}, {"member": "e⁻ + SnCl4(SMe2) → SnCl3(SMe2)⁺ + Cl + 2 e⁻", "ωB97M-V": 10.12, "PBE0-D3(BJ)": 10.05, "r²SCAN-D4": 10.13, "B2GP-PLYP-D3(BJ)": 10.04}], "agreement": {"margin": 0.05, "all methods": {"on_each_member's_sign": {"agree": 4, "disagree": 0}, "on_each_pair's_order": {"agree": 5, "disagree": 0, "too_close_to_tell": 1}}, "PBE0-D3(BJ) against ωB97M-V": {"on_each_member's_sign": {"agree": 4, "disagree": 0}, "on_each_pair's_order": {"agree": 5, "disagree": 0, "too_close_to_tell": 1}, "mean_difference": -0.08, "mean_absolute_difference_as_percent_of_the_mean_size": 0.8, "mean_absolute_difference_in_changes_between_members_as_percent_of_their_mean_size": 8.7}, "r²SCAN-D4 against ωB97M-V": {"on_each_member's_sign": {"agree": 4, "disagree": 0}, "on_each_pair's_order": {"agree": 5, "disagree": 0, "too_close_to_tell": 1}, "mean_difference": -0.0275, "mean_absolute_difference_as_percent_of_the_mean_size": 0.3, "mean_absolute_difference_in_changes_between_members_as_percent_of_their_mean_size": 9.8}, "B2GP-PLYP-D3(BJ) against ωB97M-V": {"on_each_member's_sign": {"agree": 4, "disagree": 0}, "on_each_pair's_order": {"agree": 5, "disagree": 0, "too_close_to_tell": 1}, "mean_difference": -0.0525, "mean_absolute_difference_as_percent_of_the_mean_size": 0.5, "mean_absolute_difference_in_changes_between_members_as_percent_of_their_mean_size": 6.2}}}, {"quantity": "the threshold at 0 K of dissociative attachment, with the electron on what remains, in eV", "methods_and_checks": ["A threshold is the least energy that an electron has to bring for the parts at rest, with no barrier or resonance calculated, and a negative one means that the step gives out energy. Single points in PySCF, in a triple-zeta basis with diffuse functions (quadruple zeta for CCSD(T)), on ωB97X-D3(BJ) structures, with a shared spin–orbit shift and, unless the value is vertical, zero-point energy. A member may never have been made. Each ion has the lowest form that any start reached. Other isomers weren't searched for, and may lie lower. Thresholds of attachment aren't checked against measurements."], "members": [{"member": "e⁻ + TiCl4(SMe2) → TiCl3(SMe2)⁻ (rearranged) + Cl", "note": "TiCl3(SMe2)⁻ has 1 stretched or broken C–S bond (3.75 Å) and 1 new Ti–C contact at a bonding distance (2.08 Å). So this value isn't comparable with an intact ion's. That form came from a start with a ligand already split, which anions with most other ligands didn't have.", "ωB97M-V": 0.88, "PBE0-D3(BJ)": 1.04, "r²SCAN-D4": 1.04, "B2GP-PLYP-D3(BJ)": 0.99}, {"member": "e⁻ + ZrCl4(SMe2) → ZrCl3(SMe2)⁻ (rearranged) + Cl", "note": "ZrCl3(SMe2)⁻ has 1 stretched or broken C–S bond (3.99 Å) and 1 new Zr–C contact at a bonding distance (2.23 Å). So this value isn't comparable with an intact ion's. That form came from a start with a ligand already split, which anions with most other ligands didn't have.", "ωB97M-V": 1.12, "PBE0-D3(BJ)": 1.23, "r²SCAN-D4": 1.18, "B2GP-PLYP-D3(BJ)": 1.14}, {"member": "e⁻ + HfCl4(SMe2) → HfCl3(SMe2)⁻ (rearranged) + Cl", "note": "HfCl3(SMe2)⁻ has 1 stretched or broken C–S bond (3.99 Å) and 1 new Hf–C contact at a bonding distance (2.23 Å). So this value isn't comparable with an intact ion's. That form came from a start with a ligand already split, which anions with most other ligands didn't have.", "ωB97M-V": 1.1, "PBE0-D3(BJ)": 1.2, "r²SCAN-D4": 1.16, "B2GP-PLYP-D3(BJ)": 1.12}, {"member": "e⁻ + SnCl4(SMe2) → SnCl3(SMe2)⁻ (as loosely held pieces) + Cl", "note": "SnCl3(SMe2)⁻ has 1 stretched or broken Sn–S bond (5.68 Å). Without the long bond, its pieces are SnCl3 (Hirshfeld charge -0.86) and C2H6S (Hirshfeld charge -0.14). So this value isn't comparable with an intact ion's.", "ωB97M-V": -0.39, "PBE0-D3(BJ)": -0.31, "r²SCAN-D4": -0.29, "B2GP-PLYP-D3(BJ)": -0.42}], "agreement": {"margin": 0.05, "all methods": {"on_each_member's_sign": {"agree": 4, "disagree": 0}, "on_each_pair's_order": {"agree": 5, "disagree": 0, "too_close_to_tell": 1}}, "PBE0-D3(BJ) against ωB97M-V": {"on_each_member's_sign": {"agree": 4, "disagree": 0}, "on_each_pair's_order": {"agree": 5, "disagree": 0, "too_close_to_tell": 1}, "mean_difference": 0.112, "mean_absolute_difference_as_percent_of_the_mean_size": 12.9, "mean_absolute_difference_in_changes_between_members_as_percent_of_their_mean_size": 5.3}, "r²SCAN-D4 against ωB97M-V": {"on_each_member's_sign": {"agree": 4, "disagree": 0}, "on_each_pair's_order": {"agree": 5, "disagree": 0, "too_close_to_tell": 1}, "mean_difference": 0.095, "mean_absolute_difference_as_percent_of_the_mean_size": 10.9, "mean_absolute_difference_in_changes_between_members_as_percent_of_their_mean_size": 7.2}, "B2GP-PLYP-D3(BJ) against ωB97M-V": {"on_each_member's_sign": {"agree": 4, "disagree": 0}, "on_each_pair's_order": {"agree": 5, "disagree": 0, "too_close_to_tell": 1}, "mean_difference": 0.03, "mean_absolute_difference_as_percent_of_the_mean_size": 5.2, "mean_absolute_difference_in_changes_between_members_as_percent_of_their_mean_size": 8.8}}}]}